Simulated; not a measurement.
{"formula": "Sc2W3Si4", "space_group": "P2_1/c", "property": "orbital make-up of the electronic states", "method": {"name": "r²SCAN, with Löwdin's projections of the states", "program": "our DFT code", "known_error": "In our tests on 61 crystals, our DFT code and VASP agreed within 0.05 eV on a centre and 1 point on a share nine times in ten, but another choice of orbitals often changes a share by 10 to 60% of itself, and typically moves a centre by 0.1 eV, or by 0.3 for an early metal's d and 0.7 for a metal's p."}, "notes": ["Our DFT code projects the states on free atoms' orbitals, made orthogonal by Löwdin's method, and our own script averages over energy, so counts and shares are approximate.", "A shell's centre is the mean energy of the middle 80% of its filled states, over all its element's atoms, and its marks are the means around their 10% and 90% points. Its count includes its share of the bonds, so a formally empty shell has one too.", "Energies are from the Fermi level, and states are counted down to −17 eV. A shell may have gaps between its marks, so its centre is a mean and needn't be a level. Weight in a distant band can pull a mark far out, and the centre too.", "Densities of states are of both spins, and are converged to about 5%, except beside narrow peaks and in dips. Those at the Fermi level are averaged over about 0.1 eV, so beside a steep edge they take in its tail.", "The rest of the states lies in shells that aren't named, such as most elements' outer s, or in no orbital, as between the atoms. Most metals' empty p shells aren't projected on, so their neighbours' counts and shares take in part of that weight.", "The d shell of Sc is wide enough to take in part of the neighbours' states, so its weight in the filled states and at the Fermi level can be too high.", "These states are calculated without spin–orbit coupling, which would split W 5d."], "caution": "The crystal's structure or ground state is in some doubt; see the notes after the results.", "structure": {"cell": {"a": 6.671, "b": 6.749, "c": 6.551, "beta": 108.74}, "sites": [["Sc", "4e", 0.3094, 0.1705, 0.439], ["W", "2a", 0, 0, 0], ["W", "4e", 0.2525, 0.6636, 0.2532], ["Si", "4e", 0.0027, 0.1312, 0.6284], ["Si", "4e", 0.4152, 0.5396, 0.6404]], "relaxed_in": "r²SCAN", "starting_structure": "a calculated one from the Alexandria database"}, "values": {"filled_shells": {"Sc 3d": {"electrons_per_atom": 2.0, "centre_eV": -2.68, "lower_mark_eV": -7.0, "upper_mark_eV": -0.8}, "W 5d": {"electrons_per_atom": 5.3, "centre_eV": -3.14, "lower_mark_eV": -6.7, "upper_mark_eV": -0.8}, "Si 3p": {"electrons_per_atom": 2.9, "centre_eV": -4.24, "lower_mark_eV": -7.5, "upper_mark_eV": -2.0}}, "states_at_the_fermi_level_per_eV_per_atom": 0.29, "mean_states_per_eV_per_atom_in_ranges_from_the_fermi_level": {"−1.5 to 0 eV": 0.37, "−0.3 to 0 eV": 0.38, "0 to 0.3 eV": 0.39, "0 to 1.5 eV": 0.56}, "shares_at_the_fermi_level_percent": {"W 5d": 59, "Sc 3d": 22, "Si 3p": 11, "the rest": 8}, "states_at_the_fermi_level_per_eV_per_atom_of_its_element": {"Sc 3d": 0.29, "W 5d": 0.52, "Si 3p": 0.069}}, "ground_state": {"method": "r²SCAN", "program": "our DFT code", "energy_above_hull_meV_per_atom": 12, "magnetic_order": "none"}, "notes_on_the_results": {"notes": ["Within 1.5 eV of the Fermi level the density of states, per eV and atom and averaged over about 0.1 eV, is highest (0.87) at the upper end of that range. Within 1.5 eV of the Fermi level it is lowest (0.16) at −0.70 eV.", "The remaining notes are on the crystal's structure and ground state.", "The crystal lies 12 meV per atom above another structure of this formula, one from the Materials Project in space group Pnma."]}, "run_times": {"this_property": ["Our DFT code, r²SCAN single point with density of states (18 atoms, 6×6×6 k-mesh, 1,210-point k-mesh for the density of states): 65 s on 16 vCPUs (AMD EPYC)."]}}